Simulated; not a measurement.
{"formula": "LiCr5Te8", "space_group": "F-43m", "property": "band gap", "method": {"name": "HSE06, without phonons or spin–orbit coupling", "program": "dft", "known_error": "In our tests HSE06 and r²SCAN disagreed on which magnets are half-metals, as on Co₂MnSi and Co₂FeSi, and we have no test of one spin's gap against measurement."}, "notes": ["HSE06 exaggerates a metal's splitting of the spins, and can make a half-metal of one that really has no such gap, or no moments.", "The calculation keeps the crystal's symmetry, so it could miss a gap that needs orbitals or charges to order, or atoms to pair.", "The remaining notes are on the crystal's structure and ground state.", "r²SCAN+rVV10 can give a metal moments that are too large, or that the real one lacks, and can choose the wrong order.", "r²SCAN's large moments on Cr made several metals' volumes over 5% too large in our tests."], "caution": "The crystal's structure or ground state is in some doubt; see the notes after the results.", "values": {"band_gap_eV": 0.0, "gap_of_one_spin_eV": 2.25}, "structure": {"cell": {"a": 11.381}, "sites": [["Li", "4a", 0, 0, 0], ["Cr", "4c", 0.25, 0.25, 0.25], ["Cr", "16e", 0.6273, 0.6273, 0.6273], ["Te", "16e", 0.3838, 0.3838, 0.3838], ["Te", "16e", 0.865, 0.865, 0.865]], "relaxed_in": "r²SCAN+rVV10", "starting_structure": "a calculated one from the Alexandria database"}, "ground_state": {"method": "r²SCAN+rVV10", "program": "dft", "energy_above_hull_meV_per_atom": 46, "band_gap_eV": 0.0, "band_gap_with_spin_orbit_eV": 0.0, "magnetic_order": "ferromagnetic"}, "notes_on_the_results": {"notes": ["It is a half-metal in HSE06: the minority spin has a gap of 2.25 eV, with the Fermi level about 0.1 eV above the gap's lower edge.", "In r²SCAN+rVV10 it is a half-metal too.", "The remaining notes are on the crystal's structure and ground state.", "Learned potentials relaxed some other structures of this formula and put them higher, and DFT didn't calculate them, so one may still be lower.", "The Cr ions lie on a symmetry axis and, by a rough count from the net moment, may have their d level partly filled, and no run started from a Jahn–Teller distortion that alternates from ion to ion. So r²SCAN+rVV10 could have missed a gap that needs such a distortion, or an order of the orbitals or charges."]}, "run_times": {"this_property": ["HSE06 single point (14 atoms, 4×4×4 k-mesh, spin-polarised): 88 s on 16 vCPUs (Intel Xeon).", "HSE06 single point (14 atoms, 4×4×4 k-mesh, spin-polarised): 76 s on 32 vCPUs (Intel Xeon).", "PBEsol+U single point, 6 runs (14 atoms, 2×2×2 k-mesh, spin-polarised): 7 to 26 s each on 4 vCPUs, summing to 1.8 min.", "PBEsol+U search for the lowest filling of the orbitals (14 atoms, 2×2×2 k-mesh, spin-polarised, light settings): 79 s on 4 vCPUs (AMD EPYC).", "Together these used 76 vCPU-minutes."]}}